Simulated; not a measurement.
{"material": "amorphous SiO₂/largely crystalline HfO₂ with an oxide layer of 50% Sn and 50% Ti, at 10.9×10¹⁴ cations/cm²", "family": "thinner and thicker dipole layers between amorphous silica and largely crystalline hafnia", "design": {"dopant": "Ti", "codopant": "Sn", "share": 50, "cations": 12}, "added_cations_1e14_per_cm2": {"Sn": 5.44, "Ti": 5.44}, "method": "Learned potentials made this structure. NEP89 quenched the two films, and PET-MAD relaxed them, and then, with every mass set to 25 u, melted the middle of the stack at 5000 K, held it at 3200 K for 4.5 ps, cooled it to 1400 K in 9 ps and then to 100 K, and relaxed it. r²SCAN at 500 eV (PAW, Γ point, dipole correction) then relaxed it for up to 12 steps, towards 0.12 eV/Å. Atoms tagged 0 stayed where the potentials put them, and those tagged 2 moved as one body. The undoped stacks' and crystalline oxides' values were calculated beforehand in the DFT code, with the same PAW files. A threshold shift is the vacuum step of a blank, which is the same stack with a layer of HfO₂, less this stack's. The blank's layer has as many cations as this one. What HSE06 adds to the blank is taken from a blank with eight. No cell was tested for whether bonds still join the silica to the hafnia.", "check_against_measurements": "At this dose the method failed its check. With La, Al and Y, mean shifts from the blank were 0.37 V off, where predicting no shift gives 0.29, though the three came out in the measured order. From the stack with no layer, which wasn't the check's zero, they were 0.20 V off. The measured values were interpolated or scaled from other doses, and the other elements and quantities are unchecked at this one. No measured shift was compared for Sn. Measured with Ti alone, in other stacks: about +0.25 V for 1 nm of its oxide (Maeng et al., Applied Physics Letters 96, 082905, 2010).", "limits": "There is no silicon channel, gate metal or fixed charge, and the layer was put at the interface by hand. The potentials have no explicit long-range electrostatics. PET-MAD's energies favour large dipoles more than r²SCAN's do, so it probably exaggerates differences between layers. The slab's free faces can set its gap. The melt's height is fixed by an assumed volume for each oxide, which the added thickness mostly repeats.", "note": "This is one small glass. Its step scatters from glass to glass by 0.6 to 1.2 V, depending on the layer, so only the mean of many is a prediction. A state's shares are as the DFT code divides it among the atoms, and another division would give other shares.", "zero_of_the_shifts": "The blank only adds HfO₂ to HfO₂, which should shift nothing, yet its vacuum step lies 0.41 ± 0.05 V from that of the stack with no layer, for an unknown cause. So the zero of these shifts is unsure by about that much, and those from the blank were mostly more negative than the measured ones. This layer's mean shift is negative from the blank and positive from the stack with no layer, so the calculation doesn't show which way it moves a threshold.", "threshold_shift_of_all_cells_V": {"mean": -0.137, "standard_error": 0.065, "cells": 120, "mean_from_the_stack_with_no_layer": 0.294}, "r2SCAN": {"vacuum_step_hafnia_less_silica_eV": -0.623, "slab_gap_eV": 2.254, "highest_filled_state_shares": {"Si": 0.0, "O": 0.95, "Hf": 0.05, "Ti": 0.0, "Sn": 0.0}, "lowest_empty_state_shares": {"Si": 0.02, "O": 0.3, "Hf": 0.01, "Ti": 0.52, "Sn": 0.14}, "threshold_shift_V": -1.1, "largest_force_left_eV_per_angstrom": 0.103, "dopants": {"Sn": {"effective_coordination_number": 4.81, "oxygen_bond_angstrom": 2.023, "share_of_its_oxygens_on_Si": 0.33, "share_of_its_oxygens_on_Hf": 0.56}, "Ti": {"effective_coordination_number": 4.19, "oxygen_bond_angstrom": 1.856, "share_of_its_oxygens_on_Si": 0.42, "share_of_its_oxygens_on_Hf": 0.46}}, "Si_O_Si_bridges": 38, "oxygens_on_one_Si": 20, "O_O_bonds": 0}, "structure_from_the_learned_potentials": {"cell_angstrom": [10.5, 10.5, 30.0], "elements": "Si Si O O Si O O Si O Si Si Si O O O O Si Si O O O O Si O O O O O Si O Si O O O O O Si O Si O Si O O O O O O O O O Si O Si Si Si Si O Si O O O O O Si Si O O O O O O Si O O O O O O Hf O O O O O Hf O O Hf O Hf O O Hf O O O Hf Hf O Hf Hf O O Hf O O O O Hf Hf O Hf Hf Hf O O O O Hf O O O O O O O Hf O Hf Hf O O Hf O O O O Hf Hf Hf O Hf O O O O O Ti Sn O O Sn O O O O O Ti Sn O O O O O O Ti Ti Sn Sn O O O Ti Ti O O O O O Sn", "tags": "100111101110010111010010101001011010100111000111111010001110000100111010112212212112222221111121121222211212222121211112221111112122212121211122111111111111111111111111111111111111", "positions_angstrom": [[7.664, 4.784, 14.211], [10.06, 7.42, 6.141], [2.42, 7.739, 7.279], [3.362, 9.472, 10.629], [8.615, 5.406, 16.921], [0.506, 3.435, 9.264], [6.353, 5.827, 9.74], [6.4, 3.985, 6.687], [2.712, 1.368, 10.495], [9.254, 8.451, 12.862], [3.064, 1.602, 12.056], [7.18, 6.887, 5.835], [9.618, 8.591, 7.193], [8.228, 1.294, 16.504], [2.889, 2.609, 8.203], [0.868, 9.94, 10.15], [0.315, 2.471, 13.167], [7.226, 4.468, 9.482], [6.654, 5.325, 5.745], [10.129, 2.665, 11.689], [2.307, 5.9, 5.484], [6.117, 7.909, 5.104], [4.752, 6.166, 10.03], [0.992, 3.598, 6.678], [4.112, 4.67, 9.754], [8.722, 7.001, 5.275], [0.397, 5.032, 11.369], [6.251, 1.048, 8.251], [8.091, 9.01, 7.558], [4.699, 6.424, 11.655], [3.432, 8.661, 8.13], [3.701, 0.242, 12.864], [1.711, 1.656, 12.92], [0.709, 1.144, 8.125], [6.448, 3.112, 9.988], [4.889, 4.062, 7.257], [10.137, 3.856, 10.548], [2.571, 5.163, 7.958], [4.986, 8.916, 5.729], [9.69, 7.231, 11.885], [2.357, 10.458, 9.748], [8.954, 5.077, 13.293], [0.806, 8.001, 5.237], [0.138, 6.085, 6.902], [6.625, 2.439, 6.106], [5.292, 6.978, 14.32], [8.52, 1.664, 9.651], [7.61, 5.635, 15.588], [9.777, 1.617, 14.063], [8.681, 4.487, 10.194], [3.904, 9.216, 12.133], [2.778, 10.134, 8.122], [10.216, 5.87, 12.561], [1.266, 2.675, 8.012], [3.678, 4.028, 8.324], [6.469, 0.862, 6.626], [4.016, 7.43, 9.285], [4.912, 5.944, 13.179], [8.8, 9.702, 11.9], [7.447, 4.266, 7.886], [7.717, 10.283, 6.57], [4.834, 8.659, 7.335], [3.55, 8.438, 5.042], [6.875, 1.57, 9.646], [1.484, 5.181, 6.732], [7.299, 7.582, 7.32], [6.769, 1.672, 12.968], [8.279, 9.517, 9.073], [4.813, 10.109, 18.995], [5.354, 0.035, 5.702], [1.331, 5.219, 17.806], [2.321, 7.546, 5.664], [2.843, 4.142, 16.072], [9.29, 7.993, 19.369], [3.495, 4.506, 24.906], [5.94, 8.001, 24.954], [7.395, 0.757, 21.301], [6.26, 6.249, 23.142], [7.377, 1.001, 23.422], [2.336, 4.371, 21.336], [3.539, 6.245, 22.946], [9.29, 0.862, 19.546], [7.289, 9.718, 19.129], [8.794, 9.748, 22.945], [7.378, 4.5, 23.428], [8.748, 8.001, 24.903], [3.494, 1.001, 24.897], [2.129, 7.998, 23.424], [5.936, 0.996, 24.947], [3.684, 2.764, 20.85], [0.108, 6.225, 20.453], [4.789, 1.018, 21.129], [5.717, 8.298, 18.733], [7.689, 7.99, 21.329], [8.742, 1.003, 24.898], [7.297, 2.685, 18.895], [3.117, 6.091, 17.398], [10.042, 6.248, 24.531], [10.336, 3.172, 19.594], [2.129, 4.5, 23.428], [4.794, 9.746, 24.526], [6.259, 2.751, 23.14], [1.014, 9.749, 23.144], [0.774, 1.238, 19.821], [10.027, 9.484, 16.841], [5.939, 4.496, 24.958], [4.775, 8.284, 20.69], [8.788, 2.754, 22.946], [4.791, 6.247, 24.534], [2.126, 1.0, 23.426], [3.538, 2.756, 22.947], [9.136, 2.322, 18.014], [7.38, 7.998, 23.427], [6.255, 0.964, 19.658], [1.01, 6.248, 23.137], [4.327, 7.672, 17.512], [4.741, 2.119, 14.895], [2.283, 8.093, 21.212], [1.182, 4.654, 19.629], [8.746, 4.506, 24.904], [3.542, 9.746, 22.941], [1.009, 2.749, 23.136], [2.21, 1.149, 21.324], [4.911, 4.379, 20.819], [4.83, 2.372, 19.018], [2.235, 10.424, 19.135], [8.661, 9.762, 20.717], [2.914, 8.273, 12.992], [10.041, 9.748, 24.533], [4.138, 6.357, 20.914], [0.69, 7.996, 24.954], [0.685, 1.0, 24.955], [4.791, 2.749, 24.533], [6.226, 4.848, 13.272], [0.689, 4.496, 24.954], [7.567, 4.714, 21.016], [3.498, 7.999, 24.896], [3.562, 9.923, 20.685], [10.04, 2.749, 24.531], [6.56, 8.335, 15.045], [0.503, 1.299, 17.749], [1.438, 10.064, 17.282], [6.265, 9.747, 23.134], [8.788, 6.251, 22.945], [1.405, 8.191, 18.251], [6.215, 0.524, 10.66], [2.366, 2.872, 19.186], [8.108, 1.427, 14.771], [9.812, 0.248, 9.306], [0.883, 6.285, 13.63], [9.563, 6.721, 16.816], [6.297, 4.459, 19.279], [8.018, 7.86, 13.726], [3.637, 5.024, 13.592], [4.206, 2.699, 12.26], [5.804, 6.424, 19.623], [7.45, 10.216, 14.325], [5.574, 2.874, 13.502], [6.955, 10.275, 12.291], [2.172, 9.577, 15.369], [7.169, 8.174, 16.974], [5.472, 8.951, 12.385], [7.397, 3.25, 14.653], [3.0, 1.123, 16.727], [5.138, 9.608, 15.421], [8.982, 8.278, 17.544], [2.124, 4.965, 14.611], [8.608, 6.334, 20.707], [3.762, 0.35, 15.062], [7.865, 5.518, 18.375], [0.071, 8.799, 13.773], [2.872, 6.145, 19.463], [1.644, 8.027, 14.278], [0.868, 8.018, 19.942], [9.284, 3.958, 16.843], [4.659, 4.633, 17.782], [0.228, 9.654, 20.59], [2.32, 6.705, 15.526], [0.866, 3.759, 13.973], [3.577, 2.887, 17.512]]}, "structure_after_r2SCAN": {"cell_angstrom": [10.5, 10.5, 30.0], "elements": "Si Si O O Si O O Si O Si Si Si O O O O Si Si O O O O Si O O O O O Si O Si O O O O O Si O Si O Si O O O O O O O O O Si O Si Si Si Si O Si O O O O O Si Si O O O O O O Si O O O O O O Hf O O O O O Hf O O Hf O Hf O O Hf O O O Hf Hf O Hf Hf O O Hf O O O O Hf Hf O Hf Hf Hf O O O O Hf O O O O O O O Hf O Hf Hf O O Hf O O O O Hf Hf Hf O Hf O O O O O Ti Sn O O Sn O O O O O Ti Sn O O O O O O Ti Ti Sn Sn O O O Ti Ti O O O O O Sn", "tags": "100111101110010111010010101001011010100111000111111010001110000100111010112212212112222221111121121222211212222121211112221111112122212121211122111111111111111111111111111111111111", "positions_angstrom": [[7.614, 5.164, 14.013], [10.06, 7.42, 6.141], [2.42, 7.739, 7.279], [3.469, 9.652, 10.575], [8.496, 5.948, 16.672], [0.517, 3.5, 9.241], [6.324, 5.88, 9.698], [6.4, 3.985, 6.687], [2.581, 1.48, 10.476], [9.28, 8.805, 12.626], [3.039, 1.852, 11.976], [7.18, 6.887, 5.835], [9.618, 8.591, 7.193], [8.04, 1.798, 16.422], [2.889, 2.609, 8.203], [0.9, 9.952, 10.165], [0.321, 2.771, 13.154], [7.205, 4.526, 9.462], [6.654, 5.325, 5.745], [10.151, 2.88, 11.668], [2.307, 5.9, 5.484], [6.117, 7.909, 5.104], [4.725, 6.236, 9.984], [0.992, 3.598, 6.678], [4.101, 4.723, 9.744], [8.722, 7.001, 5.275], [0.358, 5.29, 11.215], [6.251, 1.048, 8.251], [8.091, 9.01, 7.558], [4.685, 6.673, 11.558], [3.432, 8.661, 8.13], [3.673, 0.514, 12.784], [1.777, 2.041, 12.96], [0.709, 1.144, 8.125], [6.428, 3.173, 9.966], [4.889, 4.062, 7.257], [10.147, 4.019, 10.488], [2.571, 5.163, 7.958], [4.986, 8.916, 5.729], [9.691, 7.572, 11.661], [2.355, 10.536, 9.717], [8.876, 5.487, 13.074], [0.806, 8.001, 5.237], [0.138, 6.085, 6.902], [6.625, 2.439, 6.106], [5.197, 7.25, 14.238], [8.51, 1.726, 9.609], [7.515, 6.133, 15.312], [9.822, 1.914, 14.085], [8.662, 4.579, 10.15], [3.943, 9.487, 12.108], [2.778, 10.134, 8.122], [10.189, 6.202, 12.363], [1.266, 2.675, 8.012], [3.678, 4.028, 8.324], [6.469, 0.862, 6.626], [3.964, 7.482, 9.261], [4.829, 6.221, 13.092], [8.9, 10.12, 11.69], [7.447, 4.266, 7.886], [7.717, 10.283, 6.57], [4.834, 8.659, 7.335], [3.55, 8.438, 5.042], [6.871, 1.636, 9.616], [1.484, 5.181, 6.732], [7.299, 7.582, 7.32], [6.85, 1.988, 12.814], [8.274, 9.524, 9.069], [4.59, 10.694, 18.816], [5.354, 0.035, 5.702], [1.255, 5.763, 17.578], [2.321, 7.546, 5.664], [2.704, 4.495, 15.863], [9.056, 8.607, 19.163], [3.27, 5.172, 24.705], [5.716, 8.667, 24.753], [7.181, 1.422, 21.1], [6.035, 6.915, 22.941], [7.152, 1.667, 23.221], [2.17, 5.038, 21.118], [3.314, 6.912, 22.745], [9.088, 1.524, 19.382], [7.064, 10.371, 18.95], [8.569, 10.414, 22.744], [7.153, 5.166, 23.227], [8.523, 8.667, 24.702], [3.269, 1.668, 24.696], [1.904, 8.664, 23.222], [5.711, 1.662, 24.746], [3.486, 3.379, 20.674], [-0.079, 6.865, 20.232], [4.572, 1.631, 20.956], [5.556, 8.918, 18.567], [7.467, 8.646, 21.128], [8.517, 1.669, 24.697], [7.071, 3.308, 18.683], [3.063, 6.629, 17.24], [9.817, 6.914, 24.33], [10.147, 3.815, 19.372], [1.904, 5.166, 23.227], [4.569, 10.412, 24.324], [6.034, 3.417, 22.938], [0.789, 10.415, 22.943], [0.58, 1.846, 19.616], [9.84, 10.068, 16.544], [5.714, 5.162, 24.756], [4.563, 8.874, 20.502], [8.563, 3.42, 22.744], [4.566, 6.913, 24.332], [1.901, 1.667, 23.225], [3.314, 3.423, 22.746], [8.942, 2.947, 17.86], [7.155, 8.664, 23.226], [6.03, 1.577, 19.472], [0.785, 6.914, 22.936], [4.182, 8.255, 17.337], [4.798, 2.422, 14.709], [2.05, 8.752, 21.008], [1.004, 5.289, 19.414], [8.521, 5.172, 24.702], [3.317, 10.412, 22.74], [0.784, 3.415, 22.935], [1.994, 1.788, 21.118], [4.748, 4.974, 20.581], [4.587, 2.912, 18.831], [1.997, 10.975, 18.946], [8.432, 10.425, 20.53], [2.913, 8.554, 12.923], [9.816, 10.414, 24.332], [3.962, 6.94, 20.733], [0.466, 8.662, 24.752], [0.46, 1.667, 24.754], [4.566, 3.415, 24.331], [6.153, 5.151, 13.127], [0.464, 5.163, 24.753], [7.413, 5.375, 20.794], [3.273, 8.666, 24.695], [3.354, 10.524, 20.5], [9.815, 3.415, 24.329], [6.457, 8.686, 14.856], [0.308, 1.888, 17.547], [1.222, 10.649, 17.064], [6.04, 10.413, 22.933], [8.563, 6.917, 22.744], [1.104, 8.792, 18.024], [6.195, 0.613, 10.643], [2.156, 3.469, 19.007], [8.092, 1.812, 14.693], [9.783, 0.259, 9.439], [0.824, 6.663, 13.444], [9.468, 7.244, 16.548], [6.164, 5.105, 19.072], [7.911, 8.368, 13.385], [3.536, 5.311, 13.435], [4.218, 2.927, 12.077], [5.653, 7.043, 19.438], [7.419, 10.594, 14.294], [5.598, 3.154, 13.296], [7.018, 10.529, 12.285], [2.083, 9.992, 15.225], [7.078, 8.684, 16.79], [5.491, 9.238, 12.473], [7.429, 3.634, 14.47], [2.851, 1.619, 16.524], [5.046, 9.946, 15.267], [8.9, 8.795, 17.305], [2.016, 5.351, 14.447], [8.434, 7.008, 20.558], [3.702, 0.739, 14.966], [7.69, 6.081, 18.076], [0.026, 9.162, 13.601], [2.712, 6.787, 19.262], [1.599, 8.417, 14.16], [0.649, 8.678, 19.746], [9.174, 4.507, 16.599], [4.512, 5.174, 17.591], [-0.018, 10.284, 20.407], [2.249, 7.096, 15.347], [0.722, 4.161, 13.852], [3.369, 3.398, 17.365]]}, "run_times": ["melt and quench of 2 cells with the learned potential PET-MAD, 64 runs (180 atoms): 2,502 to 6,397 s each on 4 vCPUs (AMD EPYC, Intel Xeon).", "r²SCAN relaxation, 127 runs (180 atoms): 124 to 801 s each on 16 vCPUs (AMD EPYC, Intel Xeon).", "HSE06 single point, 4 runs (180 atoms): 538 to 1,555 s each on 16 vCPUs (AMD EPYC, Intel Xeon)."]}